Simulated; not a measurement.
{"formula": "RbTlI2", "space_group": "R-3m", "property": "refractive index and optical absorption", "method": {"name": "r²SCAN with spin–orbit coupling, by independent particles, with the shift that would give HSE06's gap without the coupling, and without excitons, local fields or phonons", "program": "dft", "known_error": "In our tests it missed 15 measured gaps of compounds of Tl, Pb or Bi by 0.4 eV on average, mostly too low, and eight refractive indices were 4% too high."}, "notes": ["Each transition is smeared by 0.1 eV, which limits how well an onset is placed.", "In our tests on five halides of Tl or Pb, HSE06's gap with the coupling was 0.4 to 1.0 eV narrower than the measured one.", "The remaining notes are on the crystal's structure and ground state.", "Without spin–orbit coupling, the gap in r²SCAN+rVV10 of a halide of Tl or Pb is typically about 10% too narrow.", "With spin–orbit coupling a gap in r²SCAN+rVV10 is usually too narrow, so it needn't be nearer the real one than the gap without."], "structure": {"cell": {"a": 5.037, "c": 24.784}, "sites": [["Rb", "3a", 0, 0, 0], ["Tl", "3b", 0, 0, 0.5], ["I", "6c", 0, 0, 0.2462]], "relaxed_in": "r²SCAN+rVV10", "starting_structure": "a calculated one from the Alexandria database"}, "values": {"refractive_index_at_long_wavelengths": 2.01, "electronic_permittivity": 4.05, "refractive_index_at_589_nm": 2.12, "refractive_index_at_589_nm_by_polarisation": {"across c": 2.13, "along c": 2.09}, "birefringence_at_long_wavelengths": 0.023, "birefringence_at_589_nm": 0.034, "abbe_number": 13, "onset_of_direct_absorption_at_1_per_μm_eV": 3.5, "onset_above_band_gap_eV": 0.07, "onset_of_direct_absorption_at_10_per_μm_eV": 3.87, "direct_absorption_at_589_nm_per_μm": 0, "efficiency_of_an_ideal_solar_cell_0.5_μm_thick_by_direct_absorption_percent": 1.3}, "ground_state": {"method": "r²SCAN+rVV10", "program": "dft", "energy_above_hull_meV_per_atom": 18, "magnetic_order": "none"}, "notes_on_the_results": {"notes": ["Every transition is moved up by 0.35 eV, which without the coupling would make the least direct gap 3.83 eV, as in HSE06. The coupling narrows r²SCAN's least direct gap by 0.40 eV, to 3.08 eV, which the shift makes 3.43 eV. It narrows r²SCAN's band gap by 0.40 eV, and the same change turns the 3.83 eV in HSE06 into 3.43 eV.", "The polarisations' onsets lie close together: their spread, from where one reaches 1 per μm to where all do, is 0.04 eV.", "Up to 10 eV, the mean ε₂, smoothed by 0.1 eV, has peaks of 5.1 at 4.5 eV and 6.4 at 5.8 eV.", "Without the coupling, by the same functional and shift, absorption would reach 1 per μm at 4.05 eV, which is 0.22 eV above its band gap of 3.83 eV; the spread between polarisations would be 0.35 eV; the index at 589 nm would be 2.06; the Abbe number would be 16.4; a film's efficiency would be 0.1%."]}, "run_times": {"this_property": ["r²SCAN single point, 2 runs (4 atoms): 4 s (50 k-points) and 8 s (242 k-points) on 4 vCPUs.", "r²SCAN single point with band energies, 2 runs (4 atoms, 50 k-points): 6 s (bands at 14 k-points) and 8 s (bands at 35 k-points) on 4 vCPUs (Intel Xeon).", "HSE06 single point with band energies (4 atoms, 32 k-points, bands at 2 k-points): 14 s on 16 vCPUs (Intel Xeon).", "r²SCAN+SOC single point with band energies (4 atoms, 50 k-points, with a search for the band edges over many further k-points): 5 s on 16 vCPUs (Intel Xeon).", "r²SCAN+SOC single point with independent-particle optics (4 atoms, 108 k-points, 13,500-point k-mesh for the optics, 118 bands): 11 min on 16 vCPUs (Intel Xeon).", "r²SCAN single point with independent-particle optics (4 atoms, 108 k-points, 13,500-point k-mesh for the optics, 59 bands): 65 s on 16 vCPUs (Intel Xeon).", "r²SCAN single point with independent-particle optics (4 atoms, 108 k-points, 59 bands, k·p interpolation between the k-points): 28 s on 4 vCPUs (Intel Xeon).", "Together these used 3.2 vCPU-hours."]}}